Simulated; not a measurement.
{"step": "CH2CHCHCCH2* → CH2CCHCCH2* + H*", "face": "Mo(111)", "about": "Part of a network of reactions for the thermal atomic layer deposition of Mo on itself. The slab was cut from the crystal at rev-vdW-DF2's lattice (a = 3.149 Å), and is 9.7 Å thick, with its lowest 50% of atoms held. In rev-vdW-DF2 its surface energy is 8% above that of the lowest face that was tried, (110). In rev-vdW-DF2's tests of this slab with Cl, CO and an adatom, a finer k-mesh than the energies' moved an energy of adsorption by up to 0.03 eV (1.5%), a wider cell (where the site was the same) by 0.010 eV (0.6%), and more held layers by 0.06 eV (3.7%), where the percentages are of those energies' mean size.", "method": "Plane-wave PAW DFT in our DFT code. rev-vdW-DF2 made the structures and vibrations, from starts that learned potentials proposed, and r²SCAN+rVV10, optB88-vdW and RPBE are single points on those structures. optB88-vdW is close kin to rev-vdW-DF2, so their agreement shows little, and RPBE has no dispersion, so it binds large fragments too weakly. A star marks what is adsorbed. Each fragment is alone in its cell on a clean face, where a film that grows is crowded and rough. Energies are electronic, with no zero-point energy unless they say so. The slab is Mo84, with its lowest 42 atoms held, in a cell of 1.20 nm² by 25 Å, with a dipole correction. Its k-mesh is 2×2 shifted for structures and 3×3 shifted for energies, which are extrapolated from a Gaussian smearing of 0.2 eV. Each energy had a search for lower electronic states. rev-vdW-DF2's also tested for a magnet, and the other methods have spin only where it found one. Wavenumbers are with the slab held still, so by the reduced mass the stretch of a bond to one of its atoms is too low, by up to about half where that atom is much the lighter. Reactants and products are each at their lowest found, and apart, from runs that aren't among those timed here. Free molecules and solids were relaxed in rev-vdW-DF2 too, in cells and meshes of their own, and each method has one cutoff for them and the slab. Atoms count as bonded within 1.22 times the sum of their covalent radii plus 0.1 Å, and hollows of different stacking aren't told apart.", "search": "The learned potential PET-MAD began 18 scans and 40 guesses with the bonds half made, and refined the lowest, which it also tried at 24 other places. Another learned potential climbed from 32 copies of the lowest tops. DFT tried 2 of the lowest paths, and a lower one may exist. Moves between sites and conformers are taken to be faster than the step. One calculator jumped between all these structures, which is the likely cause of any warning on its trajectory's energy.", "known_errors": ["Against 15 barriers of small molecules on Ru, Rh, Ir and NiAl, derived from measurements (three are those of functionals that match molecular beams, one of them RPBE), the mean absolute error was 0.41 eV (46% of the mean size) in rev-vdW-DF2, 0.50 (55%) in r²SCAN+rVV10, 0.35 (39%) in optB88-vdW and 0.16 (18%) in RPBE. On average rev-vdW-DF2 put the 7 from the gas 0.56 eV (77%) too low, the 5 splittings on the surface 0.29 eV (31%) too low and the 3 recombinations 0.28 eV (22%) too high. In rev-vdW-DF2, 29 differences between them of over 0.2 eV (0.87 on average) were 58% off, and 86% had the right sign. So rev-vdW-DF2 missed our pass mark (0.2 eV and 25%, with differences under 50% off and 85% right in sign). RPBE met it. Trends between faces are barely tested. No measured case had a halogen, a precursor or a large ligand, or was on Mo or a silicide.", "A random 162 steps were searched again on PET-MAD alone, about three times as hard and from another seed. In rev-vdW-DF2 its top was over 0.1 eV lower (about 14% of a typical barrier) in 24, and that much higher in 11. Only 10 of the lower ones were converged saddles that lead to the products, and those were at most 0.5 eV lower.", "As a test of the program alone, VASP made r²SCAN+rVV10 single points on the same structures for 1099 steps of smaller fragments without spin. Its barriers differed from our DFT code's by a mean 0.004 eV (0.6% of their mean size), and by at most 0.03."], "outcome": "The top is a saddle that was converged on DFT's forces, with a negative curvature along its mode. DFT relaxations from its two sides gave the structures before and after it. Those could stop at 0.05 eV/Å, so either may be a shelf and no true minimum.", "top_above_the_reactants_eV": {"rev-vdW-DF2": 0.48, "r²SCAN+rVV10": 0.49, "optB88-vdW": 0.61, "RPBE": 0.58, "range": "0.13 eV, 24% of their mean size (0.13 eV without RPBE)"}, "top_above_the_free_molecule_eV": {"rev-vdW-DF2": -3.16, "r²SCAN+rVV10": -3.6, "optB88-vdW": -2.89, "RPBE": -1.56, "range": "2.04 eV, 73% of their mean size (0.71 eV without RPBE)", "signs": "agree"}, "reaction_energy_eV": {"rev-vdW-DF2": -0.22, "r²SCAN+rVV10": -0.24, "optB88-vdW": -0.18, "RPBE": -0.25, "range": "0.07 eV, 31% of their mean size (0.06 eV without RPBE)", "signs": "agree"}, "rates": {"about": "By transition-state theory, at kT/h over the highest in free energy of the top and the two sides, with no tunnelling, diffusion or count of equivalent paths. Where two fragments meet, a constant is per site, and is to be multiplied by both coverages. The adsorbate's atoms vibrate harmonically on a rigid slab, with imaginary modes and those under 50 cm⁻¹ raised to that, which understates the entropy of what is loosely bound.", "°C": [200, 300, 400], "forward": {"rev-vdW-DF2_zero_point_change_to_the_top_eV": -0.18, "rev-vdW-DF2_prefactor_over_the_top_at_300_°C_per_s": "6.0e+12", "log10_rate_constant_per_s": {"rev-vdW-DF2": [9.5, 10.2, 10.6], "r²SCAN+rVV10": [9.4, 10.0, 10.5], "optB88-vdW": [8.1, 9.0, 9.6], "RPBE": [8.5, 9.3, 9.9], "range": [1.4, 1.2, 1.0], "range_without_RPBE": [1.4, 1.2, 1.0]}}, "backward": {"rev-vdW-DF2_zero_point_change_to_the_top_eV": -0.06, "rev-vdW-DF2_prefactor_over_the_top_at_300_°C_per_s": "5.1e+12", "log10_rate_constant_per_s": {"rev-vdW-DF2": [5.9, 7.1, 8.0], "r²SCAN+rVV10": [5.5, 6.8, 7.7], "optB88-vdW": [4.9, 6.3, 7.3], "RPBE": [4.5, 6.0, 7.0], "range": [1.4, 1.1, 1.0], "range_without_RPBE": [1.0, 0.8, 0.7]}}, "from_the_gas": {"about": "Of an ideal gas that is trapped at every collision, and then either leaves or takes this step, on 15 sites a nm².", "collisions_per_site_and_s_at_10_Pa": [9900.0, 9000.0, 8300.0], "log10_chance_per_collision": {"rev-vdW-DF2": [0.0, 0.0, 0.0], "r²SCAN+rVV10": [0.0, 0.0, 0.0], "optB88-vdW": [0.0, 0.0, 0.0], "RPBE": [0.0, 0.0, 0.0], "range": [0.0, 0.0, 0.0], "range_without_RPBE": [0.0, 0.0, 0.0]}}}, "in_rev-vdW-DF2": {"apart": {"CH2CHCHCCH2*": "C to 2 Mo (×3); C to 1 Mo", "CH2CCHCCH2*": "C to 1 Mo (×2); C to 3 Mo (×2); C to 2 Mo", "H*": "H to 2 Mo"}, "along_the_path": {"before": {"eV_against_the_top_on_the_structures_mesh": -0.33, "parting_C7–H8_Å": 1.15, "bonded": "C to 2 Mo; C to 3 Mo (×2); C to 1 Mo (×2); H to 1 Mo"}, "top": {"eV_against_the_top_on_the_structures_mesh": 0.0, "parting_C7–H8_Å": 1.48, "bonded": "C to 2 Mo (×2); C to 3 Mo (×2); C to 1 Mo; H to 1 Mo"}, "after": {"eV_against_the_top_on_the_structures_mesh": -0.76, "parting_C7–H8_Å": 2.72, "bonded": "C to 2 Mo (×2); C to 3 Mo (×2); C to 1 Mo; H to 2 Mo"}}, "at_the_top": {"bonds_to_the_slab_Å": {"C1–Mo(s)": [2.34, 2.56], "C4–Mo(s)": [2.24, 2.25, 2.63], "C5–Mo(s)": [2.22], "C7–Mo(s)": [2.29, 2.36, 2.56], "H8–Mo(s)": [1.86], "C9–Mo(s)": [2.28, 2.48]}, "own_bonds_Å": {"C1–C4": 1.48, "C4–C5": 1.46, "C5–C7": 1.46, "C7–C9": 1.46}, "bader_charge_e": -1.79, "bader_charges_e": {"C1": -0.34, "C4": -0.46, "C5": -0.19, "C7": -0.4, "C9": -0.32}, "work_function_eV": {"clean": 4.27, "with_it": 3.99}, "d_band_centre_of_the_bonded_atoms_when_clean_eV": -0.13, "largest_move_of_a_slab_atom_Å": 0.21, "wavenumbers_cm-1": "1016i 154 178 196 241 299 329 365 410 462 493 495 523 570 625 704 828 841 893 943 1010 1064 1147 1194 1274 1381 1441 1517 2595 2867 2937 2952 2964", "structure_Å": "C1 0.00 0.00 1.59; H2 -0.37 0.99 1.92; H3 0.86 -0.35 2.19; C4 -1.04 -1.00 1.27; C5 -0.93 -2.38 1.75; H6 -0.46 -2.56 2.73; C7 -1.72 -3.45 1.18; H8 -2.95 -2.67 0.89; C9 -1.68 -4.86 1.55; H10 -2.67 -5.38 1.71; H11 -1.03 -5.17 2.38; Mo(s) -0.22 -0.37 -0.72; Mo(s) 1.40 1.51 0.07; Mo(s) -2.72 -0.07 0.09; Mo(s) 0.49 -2.78 0.10; Mo(s) -1.05 -4.79 -0.64; Mo(s) -3.58 -4.22 0.08"}}, "notes": ["No barrier was sought between the gas and its adsorbed state."], "run_times": ["a search for a fragment's poses with the learned potential PET-MAD (95 atoms): 552 s on 16 vCPUs (AMD EPYC).", "a search for a step's saddles with the learned potential PET-MAD (95 atoms): 792 s on 16 vCPUs (Intel Xeon).", "rev-vdW-DF2 search for a saddle and its ends in our DFT code, with the learned potential PET-MAD choosing the steps (95 atoms): 1,791 s on 16 vCPUs (Intel Xeon).", "rev-vdW-DF2 relaxation of a slab in our DFT code (84 atoms): 71 s on 16 vCPUs (Intel Xeon).", "rev-vdW-DF2 single point on a slab in our DFT code, with a search for lower electronic states, 3 runs (84 to 95 atoms): 55 to 929 s each on 16 vCPUs (AMD EPYC, Intel Xeon).", "r²SCAN+rVV10 single point on a slab in our DFT code, with a search for lower electronic states, 2 runs (84 to 95 atoms): 183 to 370 s each on 16 vCPUs (AMD EPYC, Intel Xeon).", "optB88-vdW single point on a slab in our DFT code, with a search for lower electronic states, 2 runs (84 to 95 atoms): 81 to 85 s each on 16 vCPUs (AMD EPYC, Intel Xeon).", "RPBE single point on a slab in our DFT code, with a search for lower electronic states, 2 runs (84 to 95 atoms): 65 to 168 s each on 16 vCPUs (AMD EPYC, Intel Xeon).", "searches for saddles and their ends with a learned potential, and not DFT (95 atoms): 22 s on one shared H100.", "rev-vdW-DF2 force constants of an adsorbate by finite differences in our DFT code, 2 runs (95 atoms): 713 to 2,399 s each on 16 vCPUs (AMD EPYC, Intel Xeon)."]}